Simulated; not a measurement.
{"formula": "La4Ga2O9", "space_group": "P2_1/c", "property": "band gap under pressure", "method": {"name": "r²SCAN, from cells of slightly less and more volume with the shape and atoms relaxed, at 0 K", "program": "dft", "known_error": "In our tests of r²SCAN on nine mostly stiff crystals without moments, the gap's dE/d ln V was on average 1.0 eV from the measured one and its dE/dP 7 meV per GPa, though a soft crystal's error per GPa can be many times that."}, "notes": ["The remaining notes are on the crystal's structure and ground state.", "The gap in r²SCAN is typically 20 to 30% too narrow, by our tests."], "values": {"gap_slope_with_pressure_meV_per_GPa": 25.5, "gap_slope_with_log_volume_eV": -2.93, "least_direct_gap_slope_with_log_volume_eV": -3.14, "hydrostatic_bulk_modulus_GPa": 115}, "structure": {"cell": {"a": 7.985, "b": 11.212, "c": 11.615, "beta": 109.49}, "sites": [["La", "4e", 0.0222, 0.0982, 0.2867], ["La", "4e", 0.1665, 0.6233, 0.5734], ["La", "4e", 0.336, 0.1242, 0.915], ["La", "4e", 0.4745, 0.5847, 0.1915], ["Ga", "4e", 0.1537, 0.1894, 0.6185], ["Ga", "4e", 0.2787, 0.6922, 0.8704], ["O", "4e", 0.0707, 0.0094, 0.8992], ["O", "4e", 0.0659, 0.7479, 0.883], ["O", "4e", 0.1369, 0.2281, 0.4626], ["O", "4e", 0.2039, 0.037, 0.6776], ["O", "4e", 0.2675, 0.7194, 0.2333], ["O", "4e", 0.2769, 0.5365, 0.8237], ["O", "4e", 0.285, 0.2182, 0.2487], ["O", "4e", 0.4246, 0.0017, 0.105], ["O", "4e", 0.4234, 0.7329, 0.0222]], "relaxed_in": "r²SCAN", "starting_structure": "a measured one from the Crystallography Open Database"}, "ground_state": {"method": "r²SCAN", "program": "dft", "energy_above_hull_meV_per_atom": 0, "band_gap_eV": 4.34, "magnetic_order": "none"}, "notes_on_the_results": {"notes": ["With 2% less and more volume (steps of 0.02 in ln V), and the shape and atoms relaxed, the pressure changes by +2.36 and −2.23 GPa, which is a bulk modulus of 115 GPa. Each 1% of volume changes a by 0.30%, b by 0.25% and c by 0.45%, and the angles too.", "The r²SCAN gap changes by +56 meV when squeezed and by −61 meV when stretched, so dE/d ln V is −2.93 eV and dE/dP is 25.5 meV per GPa.", "The least direct gap changes by +65 meV when squeezed and by −61 meV when stretched, so its dE/d ln V is −3.14 eV and its dE/dP is 27.3 meV per GPa."]}, "run_times": {"this_property": ["r²SCAN relaxation in a fixed cell, 9 runs (60 atoms, 48 k-points): from 64 s (1 step) to 2.9 min (5 steps) on 16 vCPUs (AMD EPYC), summing to 17 min.", "r²SCAN single point with band energies, 3 runs (60 atoms, 12 k-points): from 35 s to 61 s (both of those: bands at 22 k-points) on 16 vCPUs (AMD EPYC), summing to 2.4 min.", "Together these used 5.1 vCPU-hours."]}}